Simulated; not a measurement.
{"material": "amorphous Ge₁₆Sb₇Se₇₀Te₇", "family": "selector and phase-change alloys", "design": {"base": "Se", "second": "Te", "second_percent": 7, "third": "Sb", "third_percent": 7, "fourth": "Ge", "fourth_percent": 16}, "nominal_atomic_percent": {"Ge": 16.0, "Sb": 7.0, "Se": 70.0, "Te": 7.0}, "method": "One cell of this glass, which learned potentials quenched from the melt and DFT then relaxed. One cell's values scatter about the glass's. The melts were cooled under a load, which was chosen to bring six trial glasses near their measured densities. So fast a quench leaves more disorder than a real glass has, and the composition may really crystallise or unmix. VASP then calculated the cells in r²SCAN+rVV10 at one k-point, without spin. A cell counts as relaxed if no force is over 0.15 eV/Å. A learned potential proposes how the ions follow a strain or a field, and directions in which it slides are pinned. That can leave one cell's modulus a fifth too high. The moduli are Voigt's averages, an upper bound. Neighbours are counted within 0.4 Å of the sum of their covalent radii but not across four-membered rings, and their means are over the atoms. The mean bond length averages each kind of bond's median. The formation energy is from the elements' crystals and molecules, whose runs had their own cutoff and k-meshes, with no correction. The electrons' responses are plain r²SCAN's. The spectrum is of independent electrons on a finer mesh, with the empty bands raised by HSE06's shift. Tauc's line is fitted where α is 100,000 to 400,000 per cm. The index is at 1550 nm, from that spectrum alone. The index leaves out the defects' absorption, below the Tauc gap or under 0.25 eV in r²SCAN. A nearly gapless cell's index can be a fifth from the others'.", "check_against_measurements": {"summary": "Against measurements on chalcogenide films and glasses, this method's mean error, and its root-mean-square error in a change, were: density 3% low and 4% (32 cases, and 1 with no value); Young's modulus 14% low and 20% (32 cases); index 7% high and 11% (18 cases); dielectric constant κ 4% high and 24% (8 cases, and 2 with no value); Tauc gap 22% low and 29% (27 cases). Over amorphous materials of all sorts, they were 1% high and 2% for 50 bond lengths, and 1% high and 13% for 53 coordination numbers. Between like materials the Tauc gap did no better than predicting no change. There were too few cases to judge dielectric constant κ. No formation energy or thermal conductivity was compared.", "properties": {"density": {"bar": "met", "least_change_taken_as_resolved": "10%"}, "Young's modulus": {"bar": "missed, with an error in a change of 20%, against a bar of 13% and 44% for predicting no change", "least_change_taken_as_resolved": "22%"}, "refractive index": {"bar": "missed, with an error in a change of 11%, against a bar of 3.5% and 22% for predicting no change", "least_change_taken_as_resolved": "13%"}, "mean bond length": {"bar": "missed, with an error in a change of 2.7% among films, against a bar of 2% and 22% for predicting no change", "least_change_taken_as_resolved": "4%"}, "mean coordination number": {"bar": "missed, with an error in a change of 13% (15% among films), against a bar of 10% and 69% for predicting no change", "least_change_taken_as_resolved": "17%"}}, "failed": {"Tauc gap, between like materials": "an error in a change of 29%, against a bar of 9% and 24% for predicting no change"}}, "atoms_in_the_cell": {"Ge": 16, "Sb": 6, "Se": 69, "Te": 7}, "density_g_per_cm3": 4.416, "youngs_modulus_gpa": 12.937, "mean_coordination": 2.388, "mean_bond_length_angstrom": 2.436, "formation_energy_ev_per_atom": -0.102, "bulk_modulus_gpa": 11.86, "shear_modulus_gpa": 4.907, "failures": [], "structure_from_the_learned_potential": {"cubic_cell_side_angstrom": 14.489, "positions_angstrom": {"Ge": [[3.634, 8.745, 7.391], [12.428, 13.395, 2.101], [14.42, 2.989, 12.048], [13.5, 13.35, 9.369], [5.757, 11.988, 13.661], [11.294, 11.59, 7.572], [7.71, 9.929, 0.483], [5.278, 3.011, 2.607], [9.545, 7.367, 13.093], [4.692, 10.379, 10.452], [4.278, 14.309, 1.8], [7.122, 9.806, 7.756], [9.403, 3.804, 12.685], [6.425, 6.154, 3.6], [1.208, 13.0, 3.521], [12.575, 3.394, 2.853]], "Sb": [[3.314, 0.804, 6.09], [9.836, 7.692, 2.514], [13.274, 7.974, 12.922], [10.69, 3.042, 5.593], [4.362, 4.603, 8.539], [12.197, 5.749, 10.557]], "Se": [[13.963, 4.182, 14.073], [12.947, 7.945, 9.309], [1.996, 1.81, 12.01], [11.083, 5.533, 8.171], [5.051, 5.287, 5.363], [8.21, 2.326, 14.101], [4.11, 12.122, 11.951], [10.914, 9.24, 13.018], [9.168, 13.689, 0.924], [5.587, 14.253, 14.291], [2.619, 1.456, 1.281], [5.755, 0.822, 3.405], [4.682, 6.253, 0.33], [5.371, 0.982, 9.774], [10.588, 0.395, 2.409], [14.199, 9.235, 10.894], [2.107, 3.812, 7.544], [5.771, 7.85, 7.886], [13.637, 11.632, 7.73], [14.414, 9.428, 0.271], [2.929, 8.895, 12.989], [4.993, 7.567, 2.262], [8.208, 7.344, 4.586], [10.536, 5.422, 14.012], [11.645, 12.954, 10.829], [8.895, 6.867, 10.858], [14.472, 10.944, 3.563], [3.635, 9.598, 5.181], [12.572, 4.251, 6.863], [6.957, 11.072, 5.709], [9.3, 10.253, 2.192], [1.148, 13.133, 10.389], [12.505, 2.565, 0.602], [12.471, 12.071, 4.063], [3.333, 12.316, 2.636], [10.617, 9.854, 6.111], [2.014, 1.551, 8.221], [1.814, 6.883, 12.748], [4.465, 13.354, 7.396], [5.754, 2.397, 11.611], [2.419, 5.685, 0.274], [10.498, 11.135, 9.755], [10.44, 13.501, 6.39], [0.005, 4.533, 10.27], [12.051, 12.348, 14.476], [5.851, 2.511, 8.041], [2.928, 10.455, 8.886], [7.621, 7.609, 14.461], [5.457, 10.508, 0.991], [2.059, 6.997, 7.739], [7.277, 4.249, 2.466], [4.381, 2.769, 0.443], [3.615, 4.18, 3.869], [10.843, 0.705, 7.984], [1.159, 13.876, 5.702], [14.234, 11.662, 14.022], [7.722, 4.852, 11.315], [0.043, 0.022, 2.064], [13.175, 0.957, 8.186], [0.933, 14.18, 12.468], [10.546, 4.448, 3.353], [4.906, 8.415, 11.761], [12.099, 8.116, 3.878], [12.749, 1.264, 12.013], [14.43, 4.749, 3.402], [9.291, 0.339, 13.393], [7.962, 11.297, 13.039], [12.636, 1.672, 4.511], [6.764, 11.176, 9.646]], "Te": [[6.896, 13.415, 6.649], [9.448, 8.62, 8.007], [3.94, 4.207, 11.337], [1.927, 8.022, 4.041], [10.886, 2.628, 10.892], [0.23, 7.969, 6.231], [13.635, 6.882, 2.24]]}}, "structure_relaxed_by_dft": {"cubic_cell_side_angstrom": 14.575, "positions_angstrom": {"Ge": [[3.623, 8.738, 7.514], [12.553, 13.435, 2.076], [14.435, 3.033, 12.096], [13.585, 13.373, 9.412], [5.811, 12.062, 13.748], [11.344, 11.642, 7.6], [7.755, 9.94, 0.46], [5.26, 3.065, 2.619], [9.632, 7.425, 13.111], [4.725, 10.474, 10.529], [4.314, 14.397, 1.789], [7.095, 9.826, 7.782], [9.473, 3.865, 12.731], [6.446, 6.195, 3.62], [1.273, 13.071, 3.54], [12.687, 3.403, 2.866]], "Sb": [[3.339, 0.772, 6.194], [9.868, 7.682, 2.519], [13.367, 8.006, 13.043], [10.841, 3.014, 5.656], [4.396, 4.611, 8.617], [12.253, 5.835, 10.548]], "Se": [[14.109, 4.181, 14.186], [13.011, 8.054, 9.364], [1.93, 1.846, 12.023], [11.163, 5.642, 8.134], [5.088, 5.326, 5.389], [8.322, 2.381, 14.174], [4.205, 12.28, 11.997], [11.013, 9.295, 13.107], [9.235, 13.851, 0.984], [5.718, 14.322, 14.43], [2.641, 1.409, 1.187], [5.749, 0.871, 3.419], [4.745, 6.363, 0.29], [5.322, 1.04, 10.012], [10.741, 0.378, 2.463], [14.378, 9.161, 10.97], [2.128, 3.797, 7.638], [5.78, 7.849, 8.005], [13.705, 11.657, 7.77], [14.474, 9.579, 0.258], [2.91, 9.066, 13.098], [5.042, 7.621, 2.264], [8.232, 7.385, 4.602], [10.657, 5.477, 14.016], [11.749, 12.993, 10.879], [8.931, 6.933, 10.886], [0.081, 10.991, 3.577], [3.524, 9.6, 5.279], [12.683, 4.301, 6.924], [6.827, 11.055, 5.734], [9.353, 10.244, 2.171], [1.166, 13.189, 10.429], [12.599, 2.598, 0.609], [12.637, 12.1, 4.042], [3.41, 12.393, 2.671], [10.643, 9.892, 6.16], [2.056, 1.545, 8.329], [1.831, 7.021, 12.821], [4.516, 13.469, 7.58], [5.737, 2.507, 11.779], [2.464, 5.842, 0.267], [10.533, 11.211, 9.779], [10.528, 13.553, 6.398], [14.537, 4.585, 10.315], [12.074, 12.415, 14.543], [5.892, 2.505, 8.241], [2.942, 10.501, 8.967], [7.715, 7.615, 14.502], [5.497, 10.527, 0.954], [2.053, 6.98, 7.896], [7.27, 4.298, 2.452], [4.349, 2.85, 0.453], [3.634, 4.298, 3.863], [10.936, 0.632, 8.046], [1.166, 13.994, 5.704], [14.23, 11.727, 13.937], [7.766, 4.908, 11.385], [0.09, 14.539, 2.039], [13.268, 0.886, 8.214], [0.999, 14.268, 12.503], [10.624, 4.388, 3.381], [4.909, 8.561, 11.924], [12.143, 8.148, 3.81], [12.743, 1.334, 12.038], [14.496, 4.87, 3.301], [9.427, 0.374, 13.523], [8.025, 11.363, 13.144], [12.809, 1.693, 4.541], [6.829, 11.176, 9.708]], "Te": [[6.895, 13.391, 6.677], [9.437, 8.689, 8.038], [3.921, 4.305, 11.397], [1.912, 7.913, 4.233], [10.913, 2.691, 10.896], [0.212, 7.946, 6.398], [13.537, 6.887, 2.086]]}}, "run_times": ["melt and quench on a learned NEP in LAMMPS, and an anneal on PET-MAD-S 1.6, 6 runs (98 to 102 atoms): 723 to 1,792 s each on 4 vCPUs (AMD EPYC, Intel Xeon).", "r²SCAN+rVV10 relaxation in VASP, 6 runs (98 to 102 atoms): 607 to 1,290 s each on 16 vCPUs (AMD EPYC, Intel Xeon).", "r²SCAN response to a field in VASP, 4 runs (98 to 102 atoms): 1,127 to 2,483 s each on 16 vCPUs (AMD EPYC, Intel Xeon).", "r²SCAN+rVV10 force constants in VASP, 4 runs (98 to 102 atoms): 409 to 881 s each on 16 vCPUs (AMD EPYC, Intel Xeon).", "r²SCAN+rVV10 elastic constants in VASP, 6 runs (98 to 102 atoms): 781 to 1,538 s each on 16 vCPUs (AMD EPYC, Intel Xeon).", "HSE06 levels in VASP, 4 runs (98 to 102 atoms): 209 to 418 s each on 16 vCPUs (AMD EPYC, Intel Xeon).", "r²SCAN optical spectrum in VASP, 4 runs (98 to 102 atoms): 445 to 1,102 s each on 16 vCPUs (Intel Xeon)."]}